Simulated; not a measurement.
{"formula": "CaPd3Ti4O12", "space_group": "Im-3", "property": "Bader charges", "method": {"name": "r²SCAN, with Bader's analysis of the density", "program": "our DFT code", "known_error": "In our tests on over 100 crystals, our DFT code's and VASP's mean charges of an element differed by 0.01 e in the median, and by about 0.3 e at most, in perchlorates, where our DFT code's match a calculation with all the electrons."}, "notes": ["A Bader charge is not an oxidation state: in a salt it's usually smaller, and in an alloy it also counts how the atoms share the space.", "Our own script averages the atoms' charges, and gives any maximum of the density on a bond between two like atoms of a non-metal or metalloid to those atoms.", "The remaining notes are on the crystal's structure and ground state.", "The measured crystal that matches it was made under high pressure, and may be only metastable at normal pressure."], "caution": "The crystal's structure or ground state is in some doubt; see the notes after the results.", "values": {"mean_charges_e": {"Ca": 1.61, "Pd": 0.97, "Ti": 2.36, "O": -1.16}, "mean_basin_volumes_Å3": {"Ca": 10.8, "Pd": 13.9, "Ti": 6.8, "O": 10.9}}, "structure": {"cell": {"a": 7.494}, "sites": [["Ca", "2a", 0, 0, 0], ["Pd", "6b", 0, 0.5, 0.5], ["Ti", "8c", 0.25, 0.25, 0.25], ["O", "24g", 0, 0.179, 0.2947]], "relaxed_in": "r²SCAN", "starting_structure": "a measured one from the Crystallography Open Database"}, "ground_state": {"method": "r²SCAN", "program": "our DFT code", "energy_above_hull_meV_per_atom": 80, "magnetic_order": "none"}, "notes_on_the_results": {"notes": ["The remaining notes are on the crystal's structure and ground state.", "In our tests on compounds of Rh, Ir, Pd, Pt or Au with oxygen or a halogen, so narrow a gap in r²SCAN was typically 45 to 65% narrower than HSE06's, which may itself be too wide."]}, "run_times": {"this_property": ["Our DFT code, r²SCAN single point with Bader charges (20 atoms, 6×6×6 k-mesh): 15 s on 4 vCPUs (AMD EPYC)."]}}